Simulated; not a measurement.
{"formula": "PbWO4", "space_group": "I4_1/a", "property": "an insulator's optical gap, which is its quasiparticle gap less the exciton's binding", "method": {"name": "G₀W₀ with the Bethe–Salpeter equation, starting from the crystal as relaxed in r²SCAN", "program": "dft", "as_run": ["Optical gap by G₀W₀ and the Bethe–Salpeter equation, in the DFT code, from r²SCAN's states on its structure from r²SCAN. Spin–orbit coupling, phonons and the ions' screening are left out."], "by_quantity": ["optical gap: G₀W₀ and the Bethe–Salpeter equation, for the lowest exciton, which may be dark or indirect; estimated for the indirect exciton, with the direct one at 4.62 eV"], "in_general": "The lowest singlet exciton's binding energy is taken off G₀W₀'s gap from r²SCAN, which copper can make 1 eV too low. Spin–orbit coupling, phonons and the ions' screening are left out. The result missed 45 measured optical gaps above 3 eV by 0.4 eV on average, against HSE06's 0.8. It was 0.3 eV too high in d⁰ and f⁰ oxides under 5 eV, probably partly because our basis is incomplete, and averaged 0.3 too low above 5 eV. The DFT code calculates the quasiparticle levels and solves the equation. Our own scripts extrapolate both in k-points and basis, subtract the binding from the gap, and use the Wannier–Mott formula for an exciton that is too wide.", "caveats": ["No parameter was fitted to measurement, but r²SCAN is G₀W₀'s usual start here because it came nearest to measured gaps in tests, which may have included this crystal."]}, "notes": ["Optical gap by G₀W₀ and the Bethe–Salpeter equation, in the DFT code, from r²SCAN's states on its structure from r²SCAN. Spin–orbit coupling, phonons and the ions' screening are left out."], "structure": {"origin_choice": 2, "cell": {"a": 5.482, "c": 12.029}, "sites": [["Pb", "4a", 0, 0.25, 0.125], ["W", "4b", 0, 0.25, 0.625], ["O", "16f", 0.1412, 0.0182, 0.7073]], "relaxed_in": "r²SCAN", "starting_structure": "a measured one from the Crystallography Open Database"}, "values": {"optical_gap_by_G₀W₀_and_the_Bethe–Salpeter_equation_in_eV": "4.53 (estimated for the indirect exciton, with the direct one at 4.62 eV)", "energy_of_the_lowest_direct_exciton_by_G₀W₀_and_the_Bethe–Salpeter_equation_in_eV": 4.62, "excess_of_the_least_direct_gap_over_the_band_gap_by_G₀W₀_before_the_exciton_in_eV": 0.09, "binding_energy_of_the_exciton_that_the_optical_gap_counts_in_eV": 0.56, "band_gap_by_G₀W₀_before_the_exciton_in_eV": 5.09, "is_found_to_have_a_dark_or_weak_lowest_exciton_with_no_bright_line_within_0.4_eV_(counted_as_no_if_its_brightness_isn't_calculated)": false}, "notes_on_the_results": {"notes": ["Band gap by G₀W₀: 5.09 eV, indirect, from a point near k = (0.34, 0.4, 0) to a point near k = (0.46, 0, 0). The least direct gap is 5.18 eV, at a point near k = (0.46, 0, 0). Here k is in the reciprocal axes of the conventional cell.", "On r²SCAN's bands, all moved by one shift, the equation binds the lowest singlet exciton by 0.60 eV below the least direct gap, with an electronic permittivity of 4.21 in the random-phase approximation, after numerical corrections to the 0.54 and 0.56 eV that meshes of 125 and 216 k-points give. On G₀W₀'s own levels, by a run on a coarse mesh, that becomes 0.56 eV.", "The lowest singlet (2 states alike) is bright.", "Optical gap: 4.53 eV, with a numerical error of about 0.08 eV. That is an estimate of the indirect exciton's energy. Only the direct exciton is calculated, which lies at 4.62 eV, and the indirect one is taken to be bound as strongly. A compact exciton gains less from an indirect gap, so the real edge may lie somewhat higher. Light makes an indirect exciton only with a phonon, so absorption begins weakly.", "Spin–orbit coupling narrows r²SCAN's gap by 0.25 eV, which isn't included."], "on_the_method": {"caveats": ["Optical gap: 4.53 eV, with a numerical error of about 0.08 eV. That is an estimate of the indirect exciton's energy."], "uncertainty_of_the_calculation": {"optical gap": "0.08 eV"}}}, "run_times": {"this_calculation": ["G₀W₀@r²SCAN quasiparticle energies with their ground state, 4 runs (12 atoms): from 30 s (4 k-points, 462 bands, 100 eV screening cutoff) to 2.8 min (4 k-points, 944 bands, 165 eV screening cutoff) on 4 vCPUs (Intel Xeon), summing to 7.2 min.", "G₀W₀@r²SCAN quasiparticle energies with their ground state, 2 runs (12 atoms): 3.8 min (4 k-points, 1,794 bands, 260 eV screening cutoff) and 10 min (4×4×4 k-mesh, 462 bands, 100 eV screening cutoff) on 16 vCPUs.", "r²SCAN single point with band energies, 5 runs (12 atoms): from 4 s (75 k-points, bands at 3 k-points) to 20 s (75 k-points, bands at 12 k-points) on 4 vCPUs (Intel Xeon), summing to 54 s.", "r²SCAN DFPT permittivity and Born charges with their ground state (12 atoms, 75 k-points, 144-point k-mesh for the field's response in a reduced basis, 672-point k-mesh for the sum of the electric susceptibility): 1.9 min on 16 vCPUs (Intel Xeon).", "BSE@r²SCAN singlet and triplet excitons with their ground state and RPA screening, 5 runs (12 atoms): from 17 s (32 k-points, 10 valence and 8 conduction bands, 145 empty bands in the screening, 50 eV screening cutoff) to 3.1 min (6×6×6 k-mesh, 10 valence and 8 conduction bands, 145 empty bands in the screening, 50 eV screening cutoff) on 16 vCPUs, summing to 7.3 min.", "BSE@G₀W₀@r²SCAN singlet exciton with its quasiparticle energies and ground state (12 atoms, 5×5×5 k-mesh, 10 valence and 8 conduction bands, 410 empty bands in the screening, 100 eV screening cutoff): 68 min on 16 vCPUs (Intel Xeon).", "r²SCAN+SOC single point with band energies (12 atoms, 75 k-points, with a search for the band edges over many further k-points): 3.7 min on 16 vCPUs (Intel Xeon).", "Together these used 26 vCPU-hours."]}}